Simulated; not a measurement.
{"formula": "Mg14CoFeO16", "space_group": "P4/mmm", "property": "lattice thermal conductivity", "of": {"temperature_K": 300}, "method": {"name": "the phonons' Boltzmann equation with three-phonon, four-phonon and isotope scattering but none by spins, and wave-like tunnelling between branches, on forces from r²SCAN+U", "program": "The DFT code, phono3py 4.13 and FourPhonon 1.3, with our own scripts for the force constants", "known_error": "Our test against measurement left out runs that failed such a check."}, "notes": ["An element's sites are numbered in the order in which the structure lists them.", "Wavevectors q are in the reciprocal axes of the conventional cell.", "The remaining notes are on the crystal's structure and ground state.", "In our tests on oxides, the gap in r²SCAN with a U missed measured ones by 0.5 eV on average, and was about as often too wide as too narrow.", "r²SCAN+U can choose the wrong magnetic order, or give one to a crystal that really has none."], "caution": "Some of these results are doubtful; see the notes after them.", "values": {"conductivity_W_per_m_K": null}, "structure": {"cell": {"a": 8.451, "c": 4.203}, "sites": [["Mg", "2e", 0, 0.5, 0.5], ["Mg", "4k", 0.25, 0.25, 0.5], ["Mg", "4l", 0.2495, 0, 0], ["Mg", "4n", 0.2473, 0.5, 0], ["Co", "1b", 0, 0, 0.5], ["Fe", "1d", 0.5, 0.5, 0.5], ["O", "1a", 0, 0, 0], ["O", "1c", 0.5, 0.5, 0], ["O", "2f", 0, 0.5, 0], ["O", "4j", 0.2502, 0.2502, 0], ["O", "4m", 0.2523, 0, 0.5], ["O", "4o", 0.2441, 0.5, 0.5]], "relaxed_in": "r²SCAN+U (U = 2.3 eV on Co and 2.5 eV on Fe)", "starting_structure": "a calculated one from the Materials Project"}, "ground_state": {"method": "r²SCAN+U", "program": "dft", "energy_above_hull_meV_per_atom": 11, "magnetic_order": "antiferromagnetic"}, "notes_on_the_results": {"notes": ["Those differ slightly, which adds to the error of any difference between the runs, and can by itself fail a check.", "The conductivity isn't settled, since the fitted force constants miss the cubic forces by 26.5%, where the limit is 25%. That is a failure of the fit, which in a magnet or a metal can come of the electrons changing their state as the atoms move.", "The solution itself came to 21.0 W/(m K), as a mean over directions. That and the figures below may be far off, and count as no values. The force constants were fitted to the forces in 22 randomly displaced supercells, with Born charges found by perturbation theory with PBEsol+U, on the crystal as relaxed in that, with a U of 3.32 eV on Co and 3.5 eV on Fe.", "By direction, the solution came to 20.1 W/(m K) in the plane of a and b, and 22.8 along c.", "The forces are those of the antiferromagnetic state that was calculated, at 0 K. Its spins or orbitals then have less symmetry than the crystal, so the fit averages the force constants over their domains, and misses the harmonic forces by 3.9%. Heat that the spins carry is left out, and so is their scattering of phonons. That scattering would lower the lattice's part, above all where the spins are disordered. In our test at 300 K, MnF₂, MnO and MnTe, and NiO and Fe₂O₃ with a U, came out at 0.7 to 1.4 times their measured conductivities, but Cr₂O₃ at 3.4 times.", "The heat capacity is 3.32 MJ/(m³ K). In displacements as large as classical thermal motion's, the cubic forces are 14% of the harmonic ones. The strongest bonds set that figure, which says little of a loosely held atom. Over all the modes, most of which carry little heat, the phonons' widths are on average 1.1% of their frequencies. Four-phonon collisions make 4% of the scattering of those that carry the heat.", "Half of the heat is carried by phonons below 100 cm⁻¹, and nine tenths below 327, in a spectrum that reaches 681. Half is carried by free paths of over 120 nm, in modes that hold 0.36% of the heat capacity. Half is carried by phonons that are faster than 5.7 km/s, and half by those that live longer than 21 ps. These medians follow whichever modes still carry the heat, so more scattering can raise them.", "By frequency, in steps of 50 cm⁻¹ from zero, the shares of the heat are 19, 30, 23, 7, 4, 4, 5 and 3%, with 5% above 400. By branch, counted from the lowest at each wavevector, the first 6 carry 18, 42, 10, 4, 3 and 1%, and the other 90 together 23%.", "These are the 8 modes with the largest shares of the heat on this mesh of 225 wavevectors, each with its number of equivalent wavevectors, its frequency, speed and lifetime, and their joint share: branch 2 at q = (1/5, 0, 0), ×4, 47 cm⁻¹, 5.8 km/s, 140 ps, 10.5%; branch 2 at q = (1/5, 0, 1/9), ×8, 70 cm⁻¹, 5.8 km/s, 64 ps, 8.8%; branch 1 at q = (1/5, 0, 0), ×4, 46 cm⁻¹, 5.8 km/s, 110 ps, 8.0%; branch 2 at q = (0, 0, 1/9), ×2, 52 cm⁻¹, 5.8 km/s, 120 ps, 5.1%; branch 1 at q = (0, 0, 1/9), ×2, 52 cm⁻¹, 5.8 km/s, 120 ps, 5.1%; branch 2 at q = (1/5, 1/5, 0), ×4, 66 cm⁻¹, 5.9 km/s, 57 ps, 3.8%; branch 2 at q = (2/5, 0, 1/9), ×8, 105 cm⁻¹, 5.5 km/s, 26 ps, 2.4%; branch 3 at q = (1/5, 1/5, 1/9), ×8, 131 cm⁻¹, 8.6 km/s, 8.8 ps, 2.2%. The modes nearest Γ also stand for the longer waves that the mesh misses, so their shares, and those of the lowest frequencies, depend on the mesh.", "It would be 5% higher without four-phonon scattering, 3% higher with one isotope of each element, and the same by relaxation times, which treat every collision as resisting the flow. Tunnelling between modes gives 7% of it, or 1.5 W/(m K), which is left out of the shares of the heat above. Our own correction for the longest sound waves, which phono3py's mesh samples poorly, gives 18% of the conductivity. In grains of 100 nm, whose walls scatter every phonon, it is 10.8 W/(m K), or 51% as much. That includes 1.5 W/(m K) of tunnelling, which was calculated again with the walls' scattering added to the modes' widths. Of the heat in those grains, tunnelling aside, half is carried below 169 cm⁻¹ and nine tenths below 401, and the lowest three branches carry 43%. With tunnelling, the conductivity within such a grain is 10.1 W/(m K) along a, 10.1 along b and 12.0 along c. Tunnelling isn't calculated again for the mean values without four-phonon scattering and with one isotope of each element, but is held at 1.5 W/(m K).", "By the fitted force constants, the lowest optical mode at Γ is 164 cm⁻¹, moving the atoms mostly along c, with 51% of its kinetic energy on Fe, 27% on Co and 14% on O; and the lowest mode of the waves that double the cell, at X, is 109 cm⁻¹, moving the atoms mostly perpendicular to c, with 45% of its kinetic energy on Mg (19% on Mg3 and 14% on Mg2), 32% on O (12% on O5) and 23% on Co. A mode can be low because its atoms are heavy, so these shares needn't show which atom is held most loosely.", "This cell is nearly made up of copies of a smaller one, whose branches it folds together, so tunnelling's share isn't settled. In our test, on structures that a learned potential relaxed and with its forces, practically pure MgO, Si and AlN in cells of 16 to 64 atoms got 11 to 25% less conductivity than in their own cells, and up to 22% of it counted as tunnelling, against under 1%. The crystal is taken as perfectly ordered, and any mixing of its elements on one kind of site, as in a solid solution, would usually lower the conductivity, and greatly if their masses differ widely.", "A separate calculation of its harmonic spectrum, by frozen waves, found no imaginary mode at its own wavevectors.", "The remaining notes are on the crystal's structure and ground state.", "The lowest calculated mixture of competing phases rests on the fitted energy of Co, with which that metal's compounds are usually off by 0.1 eV for each of its atoms, and seldom by over 0.3. Alloys and other metal-rich compounds of Co are left out in r²SCAN+U, and one of them might lower the mixture."]}, "run_times": {"this_property": ["Drawing of randomly displaced supercells: 5 s on 4 vCPUs (Intel Xeon).", "r²SCAN+U single point, with its SCF unconverged, 6 runs (spin-polarised): from 17 min (192 atoms, 2 k-points) to 37 min (320 atoms, 1 k-point) on 16 vCPUs (AMD EPYC), summing to 2.6 h.", "r²SCAN+U single point, with its SCF unconverged, 4 runs (320 atoms, 4 k-points, spin-polarised): 76 min to 2.4 h each on 32 vCPUs (AMD EPYC), summing to 6.8 h.", "r²SCAN+U single point, 6 runs (spin-polarised): from 25 min (256 atoms, 1 k-point) to 89 min (192 atoms, 4 k-points) on 32 vCPUs, summing to 5.8 h.", "r²SCAN+U single point, 18 runs (spin-polarised): from 2.4 min (256 atoms, 1 k-point) to 13 min (320 atoms, 2 k-points) on 16 vCPUs (AMD EPYC), summing to 1.9 h.", "r²SCAN+U single point, out of memory, 2 runs (320 atoms, 4 k-points, spin-polarised): 35 to 48 s each on 32 vCPUs.", "PBEsol+U single point, 2 runs (64 atoms, 16 k-points, spin-polarised): 19 to 32 s each on 16 vCPUs (AMD EPYC).", "PBEsol+U search for the lowest filling of the orbitals (64 atoms, 4 k-points, spin-polarised, light settings): 2.4 min on 16 vCPUs (AMD EPYC).", "PBEsol+U relaxation, 2 runs (64 atoms, spin-polarised): 50 s (16 k-points, 6 steps) and 63 s (80 k-points, 2 steps) on 16 vCPUs (AMD EPYC).", "PBEsol+U single point with band energies, 2 runs (64 atoms, 80 k-points, spin-polarised): 63 s (bands at 48 k-points) and 2.1 min (bands at 65 k-points) on 16 vCPUs (AMD EPYC).", "PBEsol+U DFPT permittivity and Born charges with their ground state (64 atoms, 30 k-points, further k-points of its own for the field's response, spin-polarised): 6.5 min on 16 vCPUs (AMD EPYC).", "phono3py and FourPhonon, phonon Boltzmann transport with three-phonon scattering and randomly sampled four-phonon processes, after a fit of force constants to given forces (32 atoms, 225 three-phonon q-points): 6.0 min on 16 vCPUs (AMD EPYC).", "Together these used 480 vCPU-hours."]}}